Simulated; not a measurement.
{"formula": "FeAgZn2", "space_group": "P4/mmm", "property": "optical response and colour of a metal", "method": {"name": "r²SCAN", "program": "dft", "known_error": "In our tests on 21 metals, its reflectance near 633 nm missed the measured one by 4 percentage points in the median, but by 19 to 28 in copper, TiN and AuAl₂, and in an earlier test by 38 in VN."}, "notes": ["The spectrum is that of independent particles, without local fields or spin–orbit coupling. The free electrons' damping isn't calculated, but taken as 0.1 eV. The transitions between bands are smeared by 0.1 eV, and their lifetimes, which would smooth peaks and dips, are left out.", "A reflectance is a flat surface's at normal incidence, and the colour is that of its mirror reflection in daylight. They and ε are means over polarisations. The film is free-standing and has that mean ε, and the sunlight is AM1.5G. The sphere is far smaller than the wavelength, and a value for a range is a mean over photon energy. The dip is the lowest clear local minimum from 390 to 750 nm, and its place is only rough.", "r²SCAN puts the filled d bands of Ag too high, so any transitions from them begin too low, in a true metal by some tenths of an eV. These are the figures of the magnetic order that is given, and can change much with that order. The plasma energy and colour can be far off if the moments are false.", "The lowest plasmon is taken as the first energy at which ε₁ rises through zero with an ε₂ under 2, or under 5 if that zero is sharp. The strongest peak of energy loss can lie far higher. Over 8 eV ε₁ often grazes zero, so the plasmon can be many eV wide, and another zero could have counted. Its energy hasn't been tested against measurement.", "The remaining notes are on the crystal's structure and ground state.", "r²SCAN puts the magnetic metals Cr, Fe and Co too low in energy beside many of their compounds, so one that has been made can seem unstable, most of all where that element is among its competing phases.", "r²SCAN can give a metal moments that are too large, or that the real one lacks, and can choose the wrong order."], "structure": {"cell": {"a": 2.707, "c": 7.708}, "sites": [["Fe", "1a", 0, 0, 0], ["Ag", "1b", 0, 0, 0.5], ["Zn", "2h", 0.5, 0.5, 0.232]], "relaxed_in": "r²SCAN", "starting_structure": "a calculated one from the Alexandria database"}, "values": {"unscreened_plasma_energy_of_free_electrons_eV": 5.53, "least_unscreened_plasma_energy_over_polarisations_eV": 4.75, "polarisation_of_plasmon_and_onset": "across c", "lowest_plasmon_eV": 12.04, "interband_onset_eV": null, "reflectance_percent": {"450 nm": 53, "550 nm": 66, "633 nm": 62, "650 nm": 61}, "permittivity_at_633_nm": {"ε1": -6.8, "ε2": 23}, "dip_in_reflectance": {"wavelength_nm": 390, "reflectance_percent": 45}, "interband_ε2": {"0.5 eV": 90, "0.75 eV": 56, "1 eV": 31, "1.25 eV": 23, "1.5 eV": 21, "2 eV": 23, "3 eV": 9.6, "5 eV": 6.3}, "plasmonic_quality_−ε1/ε2_at_633_nm": 0.29, "colour_CIELAB": {"L*": 84, "a*": -6, "b*": 9, "C*": 10}, "sunlight_absorbed_by_an_opaque_piece_percent": 33, "daylight_through_a_10_nm_film_percent": 22, "width_of_hyperbolic_range_eV": 0.0, "absorption_of_a_small_sphere_in_water_um2_per_um3": {"400 to 700 nm": 19, "700 to 1350 nm": 5.1}, "mean_interband_ε2_from_800_to_2500_nm": 40}, "ground_state": {"method": "r²SCAN", "program": "dft", "energy_above_hull_meV_per_atom": 52, "magnetic_order": "antiferromagnetic"}, "notes_on_the_results": {"notes": ["The free electrons' plasma energy is 5.53 eV (5.9 across c and 4.7 along c). The plasmon is given for light polarised across c, where the crystal conducts best. That polarisation's ε₁ first rises through zero at 3.20 eV, but with an ε₂ of 9.5 that is too damped to count as a plasmon. The lowest zero that is sharp, or has little loss, is the plasmon at 12.04 eV.", "Up to 8 eV, the mean ε₂ of the transitions between bands has a local peak of 12 at 3.6 eV. For light polarised across c, the ε₂ of the transitions between bands is already over 1 at 0.3 eV, the lowest energy that is looked at, so no onset is given. A clear window, in which it stays under 1 just above the plasmon, is looked for only where the plasmon lies under 5 eV.", "At 633 nm, depending on the polarisation, it reflects 61% across c and 64% along c, a contrast of 2 points by the unrounded values.", "The absorption of a small sphere of it in water has no strong, clear peak between 0.5 and 5 eV, but rises to 85 μm² per μm³ by 5 eV. The sphere's plasmon needs ε₁ near −3.5 and a small ε₂.", "From 3.21 eV to 3.61 eV, ε₁ is negative for one polarisation and positive for another. But to count as hyperbolic it has to be larger in size than ε₂ in both, and no such range is 0.05 eV wide. Within that stretch it comes nearest at 3.48 eV, where ε is 1.3 + 12i across c and −5.6 + 11i along c."]}, "run_times": {"this_property": ["r²SCAN single point with independent-particle optics (8 atoms, 1,734 k-points, 867-point k-mesh for the optics, 107 bands, k·p interpolation between the k-points, spin-polarised): 65 s on 16 vCPUs (AMD EPYC)."]}}